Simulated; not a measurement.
{"material": "P6/mmm YGa₂(0001) on P4/nmm ZrSiSe(001)", "family": "joints between two conductors", "design": {"substrate": "ZrSiSe", "film": "YGa2", "fit": 1}, "method": "One abrupt interface between two stoichiometric slabs in vacuum, at 0 K, with the film strained to the substrate. Indices are on the axes of each space group's standard setting. Each crystal was relaxed beforehand in r²SCAN+rVV10 in VASP. The learned potential PET-MAD ranked its faces and endings, and with D3 chose the arrangement, and but for magnetic metals and some other magnets set the film's thinning and inner displacements and each slab's far face, which DFT holds as they are. r²SCAN+rVV10 in our DFT code (PAW, 480 eV, dipole correction) relaxed up to 6 Å on each side of the interface, and the same atoms of each slab alone, for up to three pairs of endings. The values are those of the pair with the highest work of separation less the cost of its two cuts, which is the potential's less what the bare slabs gain in DFT.", "check_against_measurements": {"summary": "The works were compared with published values for 30 pairs. The 6 pairs of solid elements, whose values rest on estimated surface energies, were 0.27 J/m² off (root mean square), but the 24 of a metal on a carbide, nitride or boride, mostly measured as liquid drops and then raised by 28% (the median by which the solid metals' calculated surface energies exceed their liquids' measured surface tensions), were 1.3 J/m² too high on average, and their differences hardly beat predicting none (1.15 against 1.26 J/m²). The work functions of 41 faces, nearly all of elements, were 0.31 eV off, and 0.11 eV too low on average. Works between other compounds, and the distance, are unchecked. About a fifth of the library was added after this comparison: most of its magnets, ordered alloys and semimetals, every crystal of over 24 atoms, and those with Pr, Nd or a noble gas.", "properties": {"work of separation": {"bar": "missed, with an error in a change of 1.18 J/m², against a bar of 0.45 and 1.44 for predicting no change", "least_change_taken_as_resolved": "1.45 J/m²"}, "contact potential": {"bar": "missed, with an error in a change of 0.41 eV, against a bar of 0.30 and 0.82 for predicting no change", "least_change_taken_as_resolved": "0.45 eV"}}}, "warnings": ["Nothing tests how far the two crystals would react in time, or whether this interface could be grown. Other faces, endings or oxygen contents can give very different values."], "caution": "Some of these results are doubtful; see the notes after them.", "substrate": {"formula": "ZrSiSe", "space_group": "P4/nmm", "lattice_lengths_A": [3.61, 3.61, 8.538], "face": "(001)", "cells_in_the_ending": 1, "outer_planes_before_relaxing": "Se, Zr at 1.0 Å", "on_the_relaxed_bare_face": "each element's outermost atom lies at a depth of 0.0 Å for Se, 1.1 Å for Zr and 3.3 Å for Si", "bare_work_function_eV": 4.9}, "film": {"formula": "YGa2", "space_group": "P6/mmm", "lattice_lengths_A": [4.164, 4.164, 4.111], "face": "(0001)", "cells_in_the_ending": 1, "outer_planes_before_relaxing": "Y, Ga₂ at 2.1 Å", "on_the_relaxed_bare_face": "each element's outermost atom lies at a depth of 0.0 Å for Y and 1.8 Å for Ga", "note": "The lattice lengths are the unstrained crystal's, and the bare levels the strained film's.", "bare_work_function_eV": 3.72}, "fit": "7 cells of YGa₂(0001) on 8 of ZrSiSe(001), with [1-100] along [100], in 104.2 Å² and 159 atoms; the film is strained by +0.1% and −0.9% in the plane and +0.6% along its normal", "values": {"work_of_separation_J_per_m2": 2.07, "shortest_distance_across_A": 2.83, "contact_potential_eV": -1.17}, "standard_errors": {}, "definitions": {"work_of_separation_J_per_m2": "The energy to part the interface into two relaxed slabs, with the film still strained.", "shortest_distance_across_A": "The shortest distance between an atom of the substrate and one of the film.", "contact_potential_eV": "The film's work function less the substrate's, on the bare faces that join."}, "search": ["the learned potential PET-MAD, with D3's dispersion, relaxed 32 placings of 2 pairs of endings, and has a work of separation of 2.24 J/m² for this one", "ZrSiSe ends, before relaxing and in one cell of its face, in Se, Zr at 1.0 Å", "YGa₂ ends, before relaxing and in one cell of its face, in Y, Ga₂ at 2.1 Å"], "other_endings": ["in the same DFT with YGa₂ ending in Ga₂, Y at 2.1 Å, which ranks 1.29 J/m² behind: contact potential −0.49 eV and work of separation 0.77 J/m², with a bare work function of 4.41 eV for YGa₂ and Ga–Se nearest across (its joined cell's furthest atom, of Ga, moved 0.64 Å)"], "bonding": "shortest distance across 2.83 Å (Y–Se, the film's atom first); contacts within 1.17 times their covalent radii and 0.7 Å of both atoms' shortest: Y–Se 17.3 per nm² at 2.83–3.37 Å, Y–Zr 3.8 per nm² at 3.37–3.50 Å", "structure": {"cell_A": [[-7.219, 0.0, 0.0], [-3.61, -14.438, 0.0], [0.0, 0.0, 40.32]], "symbols": "Se Zr Si Si Zr Se Se Zr Si Si Zr Se Se Zr Si Si Zr Se Se Zr Si Si Zr Se Se Zr Si Si Zr Se Se Zr Si Si Zr Se Se Zr Si Si Zr Se Se Zr Si Si Zr Se Se Zr Si Si Zr Se Se Zr Si Si Zr Se Se Zr Si Si Zr Se Se Zr Si Si Zr Se Se Zr Si Si Zr Se Se Zr Si Si Zr Se Se Zr Si Si Zr Se Se Zr Si Si Zr Se Ga Ga Y Ga Ga Y Ga Ga Y Ga Ga Y Ga Ga Y Ga Ga Y Ga Ga Y Ga Ga Y Ga Ga Y Ga Ga Y Ga Ga Y Ga Ga Y Ga Ga Y Ga Ga Y Ga Ga Y Ga Ga Y Ga Ga Y Ga Ga Y Ga Ga Y Ga Ga Y Ga Ga Y", "substrate_atoms": 96, "positions_from_the_learned_potential_A": [[-5.42, -10.83, 6.55], [-7.22, -9.02, 7.68], [-7.22, -10.83, 9.83], [-5.42, -9.02, 9.83], [-5.41, -10.83, 11.98], [-7.22, -9.02, 13.01], [-5.41, -10.83, 15.18], [-7.22, -9.02, 16.21], [-7.23, -10.83, 18.36], [-5.42, -9.03, 18.35], [-5.42, -10.84, 20.43], [-7.17, -9.01, 21.73], [-5.42, -7.22, 6.55], [-7.22, -5.41, 7.68], [-7.22, -7.22, 9.83], [-5.42, -5.42, 9.83], [-5.41, -7.22, 11.98], [-7.22, -5.41, 13.01], [-5.41, -7.22, 15.18], [-7.22, -5.41, 16.21], [-7.23, -7.22, 18.36], [-5.42, -5.41, 18.36], [-5.42, -7.22, 20.44], [-7.24, -5.38, 21.67], [-5.42, -3.61, 6.55], [-7.22, -1.8, 7.68], [-7.22, -3.61, 9.83], [-5.42, -1.81, 9.83], [-5.41, -3.61, 11.98], [-7.22, -1.8, 13.01], [-5.41, -3.61, 15.18], [-7.22, -1.8, 16.21], [-7.22, -3.61, 18.36], [-5.41, -1.8, 18.38], [-5.41, -3.6, 20.48], [-7.27, -1.77, 21.68], [-9.03, -10.83, 6.55], [-3.61, -9.02, 7.68], [-3.61, -10.83, 9.83], [-9.03, -9.02, 9.83], [-9.02, -10.83, 11.98], [-3.61, -9.02, 13.01], [-9.02, -10.83, 15.18], [-3.61, -9.02, 16.21], [-3.6, -10.84, 18.36], [-9.02, -9.04, 18.37], [-9.01, -10.84, 20.51], [-3.66, -9.06, 21.68], [-1.81, -7.22, 6.55], [-3.61, -5.41, 7.68], [-3.61, -7.22, 9.83], [-1.81, -5.42, 9.83], [-1.8, -7.22, 11.98], [-3.61, -5.41, 13.01], [-1.8, -7.22, 15.18], [-3.61, -5.41, 16.21], [-3.61, -7.22, 18.36], [-1.81, -5.42, 18.36], [-9.02, -7.23, 20.48], [-3.62, -5.45, 21.68], [-1.81, -3.61, 6.55], [-3.61, -1.8, 7.68], [-3.61, -3.61, 9.83], [-1.81, -1.81, 9.83], [-1.8, -3.61, 11.98], [-3.61, -1.8, 13.01], [-1.8, -3.61, 15.18], [-3.61, -1.8, 16.21], [-3.62, -3.61, 18.36], [-1.8, -1.81, 18.35], [-1.81, -3.6, 20.44], [-3.55, -1.82, 21.74], [-5.42, -14.44, 6.55], [-7.22, -12.63, 7.68], [-7.22, -14.44, 9.83], [-5.42, -12.63, 9.83], [-1.8, 0.0, 11.98], [-7.22, -12.63, 13.01], [-1.8, 0.0, 15.18], [-7.22, -12.63, 16.21], [-7.23, -14.44, 18.36], [-5.41, -12.63, 18.34], [-5.42, -14.43, 20.43], [-7.11, -12.63, 21.8], [-9.03, -14.44, 6.55], [-3.61, -12.63, 7.68], [-3.61, -14.44, 9.83], [-9.03, -12.63, 9.83], [-5.41, 0.0, 11.98], [-3.61, -12.63, 13.01], [-5.41, 0.0, 15.18], [-3.61, -12.63, 16.21], [-10.82, -14.44, 18.36], [-9.02, -12.63, 18.38], [-9.01, -14.43, 20.51], [-3.67, -12.64, 21.7], [-7.89, -10.55, 33.77], [-6.68, -12.61, 33.76], [-5.48, -10.55, 31.93], [-7.89, -10.54, 29.88], [-6.68, -12.61, 29.89], [-5.45, -10.54, 27.86], [-7.87, -10.57, 25.64], [-6.68, -12.61, 26.07], [-5.49, -10.55, 23.76], [-4.28, -12.61, 33.77], [-6.68, -0.23, 33.76], [-9.09, -12.61, 31.93], [-4.28, -12.61, 29.88], [-6.68, -0.23, 29.89], [-9.12, -12.6, 27.86], [-4.32, -12.61, 25.67], [-6.7, -0.24, 25.91], [-9.09, -12.62, 23.88], [-0.67, -2.3, 33.77], [-6.68, -4.36, 33.76], [-5.48, -2.3, 31.93], [-0.67, -2.29, 29.88], [-6.68, -4.36, 29.89], [-5.5, -2.29, 27.86], [-0.7, -2.31, 25.63], [-6.69, -4.37, 25.93], [-5.48, -2.2, 23.86], [-4.28, -0.24, 33.77], [-3.07, -2.3, 33.76], [-1.87, -0.23, 31.93], [-4.28, -0.23, 29.88], [-3.07, -2.29, 29.89], [-1.84, -0.25, 27.86], [-4.26, -0.22, 25.64], [-3.08, -2.29, 26.02], [-1.89, -0.24, 23.76], [-7.89, -6.42, 33.77], [-6.68, -8.48, 33.76], [-5.48, -6.42, 31.93], [-7.89, -6.42, 29.88], [-6.68, -8.48, 29.89], [-5.48, -6.42, 27.86], [-7.89, -6.45, 25.62], [-6.69, -8.5, 26.0], [-5.49, -6.3, 23.8], [-4.28, -4.36, 33.77], [-3.07, -6.42, 33.76], [-1.87, -4.36, 31.93], [-4.28, -4.36, 29.88], [-3.07, -6.42, 29.89], [-1.86, -4.37, 27.86], [-4.28, -4.34, 25.63], [-3.08, -6.42, 25.94], [-1.88, -4.47, 23.8], [-4.28, -8.49, 33.77], [-3.07, -10.55, 33.76], [-9.09, -8.48, 31.93], [-4.28, -8.48, 29.88], [-3.07, -10.54, 29.89], [-9.11, -8.49, 27.86], [-4.31, -8.47, 25.62], [-3.09, -10.54, 25.91], [-9.09, -8.59, 23.85]], "relaxed_positions_A": [[-5.42, -10.83, 6.55], [-7.22, -9.02, 7.68], [-7.22, -10.83, 9.83], [-5.42, -9.02, 9.83], [-5.41, -10.83, 11.98], [-7.22, -9.02, 13.01], [-5.41, -10.83, 15.18], [-7.22, -9.02, 16.21], [-7.23, -10.83, 18.38], [-5.42, -9.02, 18.36], [-5.42, -10.83, 20.43], [-7.16, -8.99, 21.78], [-5.42, -7.22, 6.55], [-7.22, -5.41, 7.68], [-7.22, -7.22, 9.83], [-5.42, -5.42, 9.83], [-5.41, -7.22, 11.98], [-7.22, -5.41, 13.01], [-5.41, -7.22, 15.18], [-7.22, -5.41, 16.21], [-7.22, -7.22, 18.37], [-5.41, -5.41, 18.37], [-5.42, -7.22, 20.43], [-7.23, -5.38, 21.69], [-5.42, -3.61, 6.55], [-7.22, -1.8, 7.68], [-7.22, -3.61, 9.83], [-5.42, -1.81, 9.83], [-5.41, -3.61, 11.98], [-7.22, -1.8, 13.01], [-5.41, -3.61, 15.18], [-7.22, -1.8, 16.21], [-7.21, -3.61, 18.37], [-5.41, -1.79, 18.4], [-5.41, -3.61, 20.48], [-7.28, -1.79, 21.72], [-9.03, -10.83, 6.55], [-3.61, -9.02, 7.68], [-3.61, -10.83, 9.83], [-9.03, -9.02, 9.83], [-9.02, -10.83, 11.98], [-3.61, -9.02, 13.01], [-9.02, -10.83, 15.18], [-3.61, -9.02, 16.21], [-3.6, -10.83, 18.38], [-9.02, -9.03, 18.39], [-9.02, -10.83, 20.53], [-3.66, -9.04, 21.71], [-1.81, -7.22, 6.55], [-3.61, -5.41, 7.68], [-3.61, -7.22, 9.83], [-1.81, -5.42, 9.83], [-1.8, -7.22, 11.98], [-3.61, -5.41, 13.01], [-1.8, -7.22, 15.18], [-3.61, -5.41, 16.21], [-3.6, -7.22, 18.37], [-1.81, -5.42, 18.36], [-9.02, -7.22, 20.47], [-3.62, -5.45, 21.69], [-1.81, -3.61, 6.55], [-3.61, -1.8, 7.68], [-3.61, -3.61, 9.83], [-1.81, -1.81, 9.83], [-1.8, -3.61, 11.98], [-3.61, -1.8, 13.01], [-1.8, -3.61, 15.18], [-3.61, -1.8, 16.21], [-3.62, -3.61, 18.37], [-1.81, -1.81, 18.36], [-1.8, -3.61, 20.43], [-3.54, -1.85, 21.79], [-5.42, -14.44, 6.55], [-7.22, -12.63, 7.68], [-7.22, -14.44, 9.83], [-5.42, -12.63, 9.83], [-1.8, 0.0, 11.98], [-7.22, -12.63, 13.01], [-1.8, 0.0, 15.18], [-7.22, -12.63, 16.21], [-7.23, -14.44, 18.38], [-5.42, -12.63, 18.36], [-5.42, -14.44, 20.44], [-7.12, -12.63, 21.85], [-9.03, -14.44, 6.55], [-3.61, -12.63, 7.68], [-3.61, -14.44, 9.83], [-9.03, -12.63, 9.83], [-5.41, 0.0, 11.98], [-3.61, -12.63, 13.01], [-5.41, 0.0, 15.18], [-3.61, -12.63, 16.21], [-10.82, -14.44, 18.38], [-9.02, -12.63, 18.42], [-9.02, -14.44, 20.54], [-3.7, -12.63, 21.78], [-7.9, -10.55, 33.82], [-6.69, -12.61, 33.81], [-5.49, -10.55, 31.98], [-7.9, -10.55, 29.93], [-6.69, -12.61, 29.94], [-5.46, -10.54, 27.92], [-7.86, -10.56, 25.7], [-6.69, -12.61, 26.1], [-5.47, -10.59, 23.8], [-4.29, -12.61, 33.82], [-6.69, -0.24, 33.81], [-9.1, -12.61, 31.98], [-4.29, -12.61, 29.93], [-6.69, -0.23, 29.94], [-9.11, -12.61, 27.92], [-4.31, -12.61, 25.8], [-6.7, -0.23, 25.91], [-9.09, -12.62, 23.94], [-0.68, -2.3, 33.82], [-6.69, -4.36, 33.81], [-5.49, -2.3, 31.98], [-0.68, -2.3, 29.93], [-6.69, -4.36, 29.94], [-5.5, -2.3, 27.91], [-0.71, -2.3, 25.72], [-6.7, -4.36, 25.96], [-5.49, -2.18, 23.92], [-4.29, -0.24, 33.82], [-3.08, -2.3, 33.81], [-1.88, -0.24, 31.98], [-4.29, -0.23, 29.93], [-3.08, -2.3, 29.94], [-1.85, -0.24, 27.92], [-4.25, -0.22, 25.71], [-3.09, -2.3, 26.06], [-1.86, -0.2, 23.8], [-7.9, -6.43, 33.82], [-6.69, -8.49, 33.81], [-5.49, -6.42, 31.98], [-7.9, -6.42, 29.93], [-6.69, -8.48, 29.94], [-5.48, -6.4, 27.9], [-7.9, -6.43, 25.64], [-6.7, -8.48, 26.06], [-5.5, -6.38, 23.83], [-4.29, -4.36, 33.82], [-3.08, -6.42, 33.81], [-1.88, -4.36, 31.98], [-4.29, -4.36, 29.93], [-3.08, -6.42, 29.94], [-1.87, -4.38, 27.9], [-4.29, -4.35, 25.66], [-3.09, -6.42, 25.96], [-1.91, -4.38, 23.82], [-4.29, -8.49, 33.82], [-3.08, -10.55, 33.81], [-9.1, -8.49, 31.98], [-4.29, -8.48, 29.93], [-3.08, -10.55, 29.94], [-9.11, -8.49, 27.91], [-4.31, -8.48, 25.71], [-3.09, -10.55, 25.91], [-9.11, -8.6, 23.91]], "largest_force_eV_per_A": 0.018}, "notes_on_the_results": {"warnings": ["ZrSiSe has few states at its Fermi level, which its faces, strain or doping can therefore move, and it's calculated without spin–orbit coupling."]}, "run_times": ["structure search with the learned potential PET-MAD and D3 (159 atoms): 329 s on 16 vCPUs (AMD EPYC).", "r²SCAN+rVV10 relaxation of a slab in our DFT code, 2 runs (96 to 159 atoms): 157 to 662 s each on 16 vCPUs (Intel Xeon).", "r²SCAN+rVV10 single point of a slab in our DFT code (159 atoms): 1,110 s on 60 vCPUs (Intel Xeon).", "r²SCAN+rVV10 single point of a slab in our DFT code (96 atoms): 382 s on 16 vCPUs (Intel Xeon).", "r²SCAN+rVV10 relaxation of a slab in our DFT code, 3 runs (63 to 159 atoms): 490 to 4,795 s each on 16 vCPUs (Intel Xeon).", "r²SCAN+rVV10 single point of a slab in our DFT code, 2 runs (63 atoms): 969 to 1,069 s each on 16 vCPUs (Intel Xeon).", "r²SCAN+rVV10 single point of a slab in our DFT code (159 atoms): 1,738 s on 60 vCPUs (AMD EPYC)."]}